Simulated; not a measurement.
{"formula": "HgBeS2", "space_group": "I-42d", "property": "point defect", "of": {"defect": "Al on Be's site"}, "method": {"name": "HSE06 supercell at one k-point, with the atoms held where r²SCAN left them after a search in PBEsol, and corrected for its size", "program": "VASP 6.6.1, with our DFT code for the band gap and the permittivities, and pydefect 0.10.1 for the correction"}, "notes": ["Charges from +1 to −1 were calculated, in a supercell of 48 atoms whose images lie 10.1 Å apart. There, at one mean-value k-point, away from Γ, VASP relaxed nine defect structures with PBEsol, and then, with r²SCAN, the best at each charge that the defect held. A relaxation stops, often at its first step in the second functional, once it is predicted to gain under 4 meV more in the first or 8 meV in the second, and that gain is counted. One that runs out of steps may have up to 50 meV left. The size correction (after Kumagai and Oba) uses a static permittivity of 12.8 to 19.1 by axis.", "Only the nearest neighbours are listed, so longer bonds may be left out.", "The remaining notes are on the crystal's structure and ground state.", "The gap in r²SCAN is typically 20 to 30% too narrow, by our tests."], "caution": "Some of these results are doubtful; see the notes after them.", "structure": {"cell": {"a": 5.481, "c": 10.228}, "sites": [["Hg", "4a", 0, 0, 0], ["Be", "4b", 0, 0, 0.5], ["S", "8d", 0.3182, 0.25, 0.125]], "relaxed_in": "r²SCAN", "starting_structure": "a calculated one from the Alexandria database"}, "values": {"host_band_gap_eV": 2.5, "stable_charges": [1, 0], "transition_levels": [{"charges": "+1/0", "above_valence_band_eV": 2.48, "below_conduction_band_eV": 0.02, "kind": "shallow donor"}]}, "ground_state": {"method": "r²SCAN", "program": "our DFT code", "energy_above_hull_meV_per_atom": 45, "magnetic_order": "none"}, "notes_on_the_results": {"notes": ["VASP then ran HSE06 on two of the defect's structures and on the perfect cell, with the atoms held. Those are the states that were stable in r²SCAN or might become so, and the hybrid hasn't tested any other charge. The valence-band top is the perfect cell's highest level, moved by r²SCAN's step from its k-point to the true top, and the gap of 2.5 eV is HSE06's by our DFT code. These values leave out spin–orbit coupling, which hardly changes the ground state's gap.", "As the Fermi level rises through the gap, the defect's charge goes from +1 to 0. (+1/0) is shallow: no deeper state of its electron was found, and a hydrogen-like model with a calculated band mass of 0.26 free-electron masses binds it by roughly 0.016 eV. No negative state was found to be stable in the gap.", "Counting from the valence-band top, the study from r²SCAN's energies, in the same gap, has (+1/0) shallow, about 0.016 eV from the conduction-band bottom by a hydrogen-like model.", "At a charge of +1, it has 4 S at 2.23 Å, where Be had 4 S at 2.12 Å.", "A shallow level's depth isn't the hybrid's own, since the model takes its mass and permittivity from the study in r²SCAN. HSE06 often makes so wide a gap too narrow, by a few tenths of an eV or, in the widest, by over 2 eV, so levels may lie further from one edge or both than is given, and one just inside the true gap may be missed."], "on_the_method": {"known_error": "Twenty donors' levels were 0.13 eV from measured ones on average, but the eight deeper than 0.1 eV were 0.3 off and the worst 1.2."}}, "run_times": {"this_property": ["Our DFT code, r²SCAN single point (8 atoms, 75 k-points): 5 s on 4 vCPUs (Intel Xeon).", "Our DFT code, HSE06 single point with band energies (8 atoms, 75 k-points, bands at 1 k-point): 31 s on 16 vCPUs (Intel Xeon).", "Our DFT code, r²SCAN single point with band energies (8 atoms, 147 k-points, bands at 4 k-points): 4 s on 4 vCPUs (AMD EPYC 9R45).", "Our DFT code, r²SCAN DFPT Γ-point phonons, permittivity and Born charges with their ground state (8 atoms, 5×5×5 k-mesh, further k-points of its own for the field's response): 23 s on 16 vCPUs (AMD EPYC).", "Our DFT code, r²SCAN DFPT Γ-point phonons with their ground state (8 atoms, 432 k-points): 28 s on 16 vCPUs (AMD EPYC).", "pydefect, finite-size charge corrections, 17 runs: 1 to 2 s each on 4 vCPUs, summing to 27 s.", "Its runs, timed or not, include those on the perfect crystal, and the semilocal search for the defect's structures."]}}